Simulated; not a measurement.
{"material": "amorphous SiO₂/largely crystalline HfO₂ with an oxide layer of 50% B and 50% La", "family": "dipole layers between amorphous silica and largely crystalline hafnia", "design": {"dopant": "B", "codopant": "La", "share": 50}, "added_cations_1e14_per_cm2": {"B": 3.63, "La": 3.63}, "method": "Learned potentials made this structure. NEP89 quenched the two films, and PET-MAD relaxed them, and then, with every mass set to 25 u, melted the middle of the stack at 5000 K, held it at 3200 K for 4.5 ps, cooled it to 1400 K in 9 ps and then to 100 K, and relaxed it. r²SCAN at 500 eV (PAW, Γ point, dipole correction) then relaxed it for up to 12 steps, towards 0.12 eV/Å. Atoms tagged 0 stayed where the potentials put them, and those tagged 2 moved as one body. The undoped stacks' and crystalline oxides' values were calculated beforehand in the DFT code, with the same PAW files. A threshold shift is the vacuum step of a blank, which is the same stack with a layer of HfO₂, less this stack's.", "check_against_measurements": "This method missed its check: for six elements, differences between mean shifts were 0.32 V off, where 0.25 was allowed and predicting no change gives 0.44. That supports a large change's direction, and not its size. The other quantities are unchecked.", "limits": "There is no silicon channel, gate metal or fixed charge, and the layer was put at the interface by hand. The potentials have no explicit long-range electrostatics. PET-MAD's energies favour large dipoles more than r²SCAN's do, so it probably exaggerates differences between layers. The slab's free faces can set its gap. The melt's height is fixed by an assumed volume for each oxide, which the added thickness mostly repeats.", "note": "This is one small glass. Its step scatters from glass to glass by 0.6 to 1.2 V, depending on the layer, so only the mean of many is a prediction. A state's shares are as the DFT code divides it among the atoms, and another division would give other shares.", "zero_of_the_shifts": "The blank only adds HfO₂ to HfO₂, which should shift nothing, yet its vacuum step lies 0.26 ± 0.05 V from that of the stack with no layer, for an unknown cause. So the zero of these shifts is unsure by about that much, and those from the blank were mostly more negative than the measured ones.", "threshold_shift_of_all_cells_V": {"mean": -0.439, "standard_error": 0.071, "cells": 127, "mean_from_the_stack_with_no_layer": -0.179}, "r2SCAN": {"vacuum_step_hafnia_less_silica_eV": -2.723, "slab_gap_eV": 3.015, "highest_filled_state_shares": {"Si": 0.03, "O": 0.94, "Hf": 0.0, "La": 0.02, "B": 0.0}, "lowest_empty_state_shares": {"Si": 0.0, "O": 0.39, "Hf": 0.6, "La": 0.0, "B": 0.0}, "threshold_shift_V": 1.482, "largest_force_left_eV_per_angstrom": 0.108, "dopants": {"B": {"effective_coordination_number": 2.97, "oxygen_bond_angstrom": 1.377, "share_of_its_oxygens_on_Si": 0.5, "share_of_its_oxygens_on_Hf": 0.5}, "La": {"effective_coordination_number": 4.76, "oxygen_bond_angstrom": 2.378, "share_of_its_oxygens_on_Si": 0.6, "share_of_its_oxygens_on_Hf": 0.55}}, "Si_O_Si_bridges": 40, "oxygens_on_one_Si": 17, "O_O_bonds": 0}, "structure_from_the_learned_potentials": {"cell_angstrom": [10.5, 10.5, 29.0], "elements": "Si Si O O O O Si Si O Si Si Si O O Si O O O O O Si Si Si O Si Si O O Si Si O Si O O O O O Si Si O O O O O O O O O O O Si O Si O O O Si O O O Si O O O O O O O O Si Si O O O O O Hf Hf Hf O O O Hf O O O O O Hf O Hf O Hf O O O O Hf O O Hf O Hf Hf Hf O O Hf Hf O Hf O O O O O Hf O O O O O Hf Hf Hf O Hf O Hf O O O O O O Hf O O O O O Hf O Hf O La B B B O O La O O O La O O O O O O La B", "tags": "11101110100010000010101010011111000100001110011001001010010111100110010111211111121212222121212112221222111211222212111221212112221111222222112111111111111111111111", "positions_angstrom": [[0.92, 6.916, 12.967], [8.146, 1.102, 9.186], [2.13, 5.775, 9.565], [2.651, 1.291, 7.193], [2.373, 6.648, 13.669], [8.517, 7.781, 12.485], [5.126, 8.871, 15.144], [8.625, 1.405, 6.084], [7.183, 5.566, 11.338], [2.862, 2.906, 7.124], [1.826, 6.92, 8.476], [10.411, 3.842, 6.034], [5.962, 7.639, 12.268], [6.499, 3.457, 7.357], [7.624, 4.631, 7.401], [4.256, 3.054, 6.202], [7.015, 5.874, 6.577], [8.949, 10.359, 5.661], [7.571, 7.985, 10.124], [7.37, 8.236, 5.535], [8.675, 4.958, 15.268], [3.783, 0.12, 7.231], [2.424, 4.231, 9.89], [3.461, 9.398, 6.2], [7.364, 7.16, 11.538], [7.291, 8.768, 8.742], [8.755, 1.414, 7.727], [6.029, 3.502, 11.203], [0.008, 4.112, 11.647], [7.547, 4.037, 10.369], [1.065, 8.156, 11.832], [3.285, 6.395, 15.004], [2.096, 7.242, 5.33], [6.136, 8.044, 7.852], [7.091, 1.838, 5.598], [2.519, 5.816, 16.314], [9.135, 4.276, 6.947], [0.604, 6.722, 5.818], [6.324, 7.329, 6.388], [3.176, 3.6, 8.582], [6.948, 10.179, 12.246], [8.021, 5.888, 14.136], [7.525, 2.486, 9.706], [7.843, 4.937, 8.965], [9.776, 2.42, 5.452], [0.406, 5.622, 12.118], [1.47, 8.198, 9.431], [1.421, 3.504, 6.617], [3.222, 7.095, 7.653], [8.965, 3.872, 11.262], [3.409, 7.758, 6.175], [8.639, 8.682, 7.782], [4.549, 2.783, 11.399], [4.869, 7.239, 5.666], [2.193, 9.981, 10.833], [10.0, 7.893, 5.553], [8.78, 8.806, 6.134], [4.068, 1.468, 10.531], [7.026, 10.352, 8.989], [3.509, 4.006, 11.058], [5.664, 9.264, 12.316], [4.502, 5.464, 14.58], [4.678, 9.463, 11.057], [5.224, 0.85, 7.006], [3.758, 9.966, 8.692], [0.99, 3.654, 10.415], [4.444, 2.528, 12.989], [0.204, 5.249, 5.197], [0.657, 6.54, 7.435], [3.684, 10.408, 10.249], [5.748, 2.313, 6.485], [9.321, 0.591, 10.13], [10.066, 4.2, 14.925], [4.197, 9.165, 19.124], [7.935, 2.362, 23.798], [0.636, 0.694, 17.952], [2.128, 5.599, 18.236], [5.021, 4.209, 19.593], [5.18, 7.594, 19.704], [0.756, 4.051, 18.113], [0.911, 2.299, 20.109], [2.685, 5.866, 23.791], [7.648, 5.7, 18.201], [10.376, 2.364, 23.74], [7.556, 3.776, 15.481], [7.937, 5.86, 23.793], [2.678, 9.365, 23.795], [10.33, 7.617, 21.784], [9.081, 7.613, 23.37], [8.667, 6.072, 16.498], [6.494, 9.361, 22.27], [1.607, 10.136, 15.571], [9.082, 0.61, 23.372], [8.859, 9.173, 19.425], [7.607, 4.108, 21.981], [6.554, 9.452, 20.125], [0.894, 9.363, 20.13], [3.828, 0.612, 23.37], [5.08, 0.611, 21.786], [7.61, 0.609, 21.984], [10.097, 0.142, 15.868], [5.081, 7.61, 21.784], [3.828, 7.614, 23.367], [3.831, 4.113, 23.372], [10.096, 0.583, 19.687], [3.22, 3.85, 18.878], [8.695, 1.288, 16.793], [1.245, 5.866, 22.264], [5.007, 0.561, 19.621], [6.313, 5.798, 20.124], [6.495, 5.86, 22.269], [7.608, 7.613, 21.982], [5.08, 4.112, 21.787], [10.332, 0.612, 21.785], [9.519, 8.834, 16.484], [10.377, 5.865, 23.737], [9.921, 3.854, 19.648], [10.472, 7.366, 14.165], [5.833, 2.407, 20.084], [2.358, 7.617, 21.976], [2.36, 0.616, 21.979], [3.258, 1.045, 19.032], [6.494, 2.358, 22.27], [8.682, 7.986, 14.846], [1.242, 9.366, 22.265], [8.527, 3.907, 18.137], [2.001, 2.342, 18.151], [10.372, 9.366, 23.74], [1.245, 2.365, 22.267], [2.683, 2.365, 23.796], [1.19, 7.435, 18.127], [6.016, 0.831, 17.862], [9.093, 5.972, 19.548], [4.716, 10.129, 16.208], [5.119, 9.361, 23.738], [9.082, 4.11, 23.368], [5.125, 2.361, 23.744], [5.127, 5.865, 23.743], [7.93, 9.362, 23.803], [2.359, 4.115, 21.981], [6.077, 4.354, 17.919], [7.303, 2.547, 17.071], [10.331, 4.111, 21.782], [10.454, 7.561, 19.668], [2.889, 2.151, 16.453], [2.92, 1.302, 14.49], [1.61, 8.729, 10.69], [5.497, 0.736, 16.562], [0.076, 3.082, 14.272], [3.93, 6.26, 19.061], [3.909, 7.854, 15.578], [6.105, 4.54, 13.478], [1.109, 5.88, 20.157], [9.126, 9.962, 14.267], [8.892, 2.108, 19.828], [9.204, 9.935, 11.967], [6.998, 7.803, 18.582], [0.427, 1.94, 14.901], [0.352, 3.122, 12.916], [4.749, 9.531, 13.69], [6.626, 8.37, 15.255], [5.813, 1.748, 15.764], [2.368, 9.395, 17.538], [7.548, 8.846, 19.317]]}, "structure_after_r2SCAN": {"cell_angstrom": [10.5, 10.5, 29.0], "elements": "Si Si O O O O Si Si O Si Si Si O O Si O O O O O Si Si Si O Si Si O O Si Si O Si O O O O O Si Si O O O O O O O O O O O Si O Si O O O Si O O O Si O O O O O O O O Si Si O O O O O Hf Hf Hf O O O Hf O O O O O Hf O Hf O Hf O O O O Hf O O Hf O Hf Hf Hf O O Hf Hf O Hf O O O O O Hf O O O O O Hf Hf Hf O Hf O Hf O O O O O O Hf O O O O O Hf O Hf O La B B B O O La O O O La O O O O O O La B", "tags": "11101110100010000010101010011111000100001110011001001010010111100110010111211111121212222121212112221222111211222212111221212112221111222222112111111111111111111111", "positions_angstrom": [[1.202, 6.588, 12.892], [8.155, 1.09, 9.181], [2.091, 5.757, 9.56], [2.651, 1.291, 7.193], [2.665, 6.257, 13.542], [8.616, 7.544, 12.436], [5.401, 8.575, 14.986], [8.625, 1.405, 6.084], [7.181, 5.474, 11.307], [2.862, 2.906, 7.124], [1.826, 6.92, 8.476], [10.411, 3.842, 6.034], [6.035, 7.633, 12.137], [6.499, 3.457, 7.357], [7.624, 4.631, 7.401], [4.256, 3.054, 6.202], [7.015, 5.874, 6.577], [8.949, 10.359, 5.661], [7.652, 7.952, 10.1], [7.37, 8.236, 5.535], [9.093, 4.578, 15.132], [3.783, 0.12, 7.231], [2.362, 4.202, 9.851], [3.461, 9.398, 6.2], [7.41, 7.054, 11.478], [7.291, 8.768, 8.742], [8.755, 1.414, 7.727], [5.948, 3.495, 11.068], [0.018, 3.899, 11.535], [7.529, 4.01, 10.317], [1.358, 7.872, 11.825], [3.668, 6.037, 14.803], [2.096, 7.242, 5.33], [6.136, 8.044, 7.852], [7.091, 1.838, 5.598], [2.998, 5.362, 16.123], [9.135, 4.276, 6.947], [0.604, 6.722, 5.818], [6.324, 7.329, 6.388], [3.176, 3.6, 8.582], [7.163, 10.114, 12.237], [8.374, 5.499, 14.036], [7.512, 2.462, 9.684], [7.843, 4.937, 8.965], [9.776, 2.42, 5.452], [0.584, 5.332, 12.071], [1.502, 8.205, 9.432], [1.421, 3.504, 6.617], [3.222, 7.095, 7.653], [8.932, 3.802, 11.259], [3.409, 7.758, 6.175], [8.639, 8.682, 7.782], [4.484, 2.793, 11.33], [4.869, 7.239, 5.666], [2.331, 9.842, 10.934], [10.0, 7.893, 5.553], [8.78, 8.806, 6.134], [3.96, 1.492, 10.466], [7.026, 10.352, 8.989], [3.37, 3.961, 11.094], [5.844, 9.253, 12.23], [4.968, 5.244, 14.355], [4.861, 9.603, 11.014], [5.224, 0.85, 7.006], [3.758, 9.966, 8.692], [0.919, 3.532, 10.218], [4.537, 2.401, 12.898], [0.204, 5.249, 5.197], [0.657, 6.54, 7.435], [3.732, 10.405, 10.236], [5.748, 2.313, 6.485], [9.339, 0.593, 10.122], [10.5, 3.846, 14.803], [4.624, 8.649, 18.961], [8.377, 1.835, 23.598], [1.08, 0.215, 17.761], [2.579, 5.096, 18.022], [5.451, 3.68, 19.402], [5.61, 7.08, 19.498], [1.197, 3.558, 17.912], [1.369, 1.786, 19.922], [3.127, 5.339, 23.592], [8.079, 5.182, 18.073], [10.819, 1.838, 23.541], [8.034, 3.328, 15.338], [8.379, 5.333, 23.593], [3.12, 8.838, 23.596], [10.772, 7.09, 21.584], [9.524, 7.087, 23.171], [9.062, 5.626, 16.405], [6.937, 8.834, 22.071], [1.952, 9.714, 15.384], [9.524, 0.084, 23.173], [9.301, 8.648, 19.245], [8.05, 3.581, 21.781], [7.006, 8.943, 19.926], [1.334, 8.848, 19.936], [4.271, 0.086, 23.171], [5.523, 0.085, 21.586], [8.052, 0.082, 21.785], [10.464, -0.282, 15.68], [5.523, 7.084, 21.584], [4.271, 7.088, 23.168], [4.273, 3.587, 23.173], [10.528, 0.082, 19.481], [3.653, 3.345, 18.694], [9.146, 0.841, 16.733], [1.687, 5.34, 22.065], [5.437, 0.045, 19.418], [6.749, 5.276, 19.941], [6.937, 5.334, 22.07], [8.051, 7.086, 21.783], [5.523, 3.585, 21.588], [10.774, 0.086, 21.585], [9.807, 8.465, 16.322], [10.82, 5.339, 23.538], [10.392, 3.364, 19.461], [10.76, 7.019, 14.092], [6.273, 1.888, 19.918], [2.801, 7.09, 21.777], [2.802, 0.089, 21.78], [3.713, 0.538, 18.793], [6.936, 1.832, 22.071], [8.953, 7.639, 14.659], [1.684, 8.839, 22.066], [8.962, 3.402, 18.009], [2.442, 1.849, 17.945], [10.815, 8.839, 23.54], [1.688, 1.838, 22.068], [3.126, 1.838, 23.597], [1.627, 6.924, 17.935], [6.433, 0.437, 17.689], [9.538, 5.463, 19.406], [5.056, 9.742, 16.147], [5.562, 8.834, 23.538], [9.524, 3.583, 23.168], [5.568, 1.834, 23.545], [5.57, 5.338, 23.544], [8.372, 8.835, 23.604], [2.802, 3.588, 21.781], [6.512, 3.824, 17.744], [7.734, 2.088, 16.901], [10.774, 3.584, 21.583], [10.899, 7.051, 19.466], [3.291, 1.735, 16.241], [3.193, 0.9, 14.246], [1.781, 8.578, 10.722], [5.885, 0.335, 16.399], [0.342, 2.713, 14.064], [4.378, 5.738, 18.867], [4.192, 7.534, 15.382], [6.486, 4.034, 13.427], [1.56, 5.36, 19.96], [9.472, 9.597, 14.084], [9.359, 1.612, 19.704], [9.365, 9.698, 11.781], [7.44, 7.288, 18.392], [0.748, 1.551, 14.637], [0.345, 2.766, 12.685], [4.957, 9.417, 13.639], [6.894, 8.06, 15.044], [6.256, 1.291, 15.556], [2.776, 8.92, 17.317], [7.992, 8.328, 19.121]]}, "run_times": ["melt and quench of 2 cells with the learned potential PET-MAD, 64 runs (164 atoms): 2,577 to 6,967 s each on 4 vCPUs (AMD EPYC, Intel Xeon).", "r²SCAN relaxation, 128 runs (164 atoms): 108 to 1,309 s each on 16 vCPUs (AMD EPYC, Intel Xeon).", "HSE06 single point, 4 runs (164 atoms): 462 to 639 s each on 16 vCPUs (AMD EPYC)."]}